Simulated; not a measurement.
{"formula": "Y4Mg3Cu2", "space_group": "C2/m", "property": "Bader charges", "method": {"name": "r²SCAN, with Bader's analysis of the density", "program": "our DFT code", "known_error": "In our tests on over 100 crystals, our DFT code's and VASP's mean charges of an element differed by 0.01 e in the median, and by about 0.3 e at most, in perchlorates, where our DFT code's match a calculation with all the electrons."}, "notes": ["Sites are numbered by element in the order of the structure's list, and are given only where an element's atoms differ by 0.05 e or more.", "A Bader charge is not an oxidation state: in a salt it's usually smaller, and in an alloy it also counts how the atoms share the space.", "Our own script averages the atoms' charges, and gives any maximum of the density on a bond between two like atoms of a non-metal or metalloid to those atoms.", "Electrons between the atoms, as in an electride, count as an atom's unless the density has a maximum there."], "values": {"mean_charges_e": {"Y": 1.11, "Mg": 0.52, "Cu": -3.01}, "charges_of_unlike_sites_e": {"Y1": 1.2, "Y2": 1.03, "Mg1": 0.88, "Mg2": 0.34}, "mean_basin_volumes_Å3": {"Y": 22.9, "Mg": 17.3, "Cu": 38.0}}, "structure": {"cell": {"a": 14.606, "b": 4.581, "c": 6.778, "beta": 104.69}, "sites": [["Y", "4i", 0.2276, 0, 0.1891], ["Y", "4i", 0.4225, 0, 0.6647], ["Mg", "2a", 0, 0, 0], ["Mg", "4i", 0.1029, 0, 0.6814], ["Cu", "4i", 0.3918, 0, 0.0599]], "relaxed_in": "r²SCAN", "starting_structure": "a calculated one from the Alexandria database"}, "ground_state": {"method": "r²SCAN", "program": "our DFT code", "energy_above_hull_meV_per_atom": 82, "magnetic_order": "none"}, "run_times": {"this_property": ["Our DFT code, r²SCAN single point with Bader charges (9 atoms, 432 k-points): 17 s on 16 vCPUs (AMD EPYC)."]}}